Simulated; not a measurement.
{"formula": "Na3Np3HfS8", "space_group": "R-3m", "property": "magnetic ground state among collinear orders", "method": {"name": "r²SCAN", "program": "dft", "known_error": "On compounds of Ce, Yb and the actinides in our tests, it told rightly whether a magnet has a net moment or is an antiferromagnet in 29 of 41, and gave moments to 30 of 43 that have no magnetic order."}, "notes": ["The moments are spins alone, and a site's is that within a sphere whose radius is about 0.4 of its atom's shortest bond.", "A label such as S1 counts that element's sites, in the structure's order.", "The values with spin–orbit coupling rest on a further run, with no atom moved and the spins started along c. All the others leave it out. A small change in an actinide's spin doesn't show that the coupling matters little.", "A partly filled 5f shell has several states in r²SCAN, and a calculation can end in one that is up to 0.1 eV per atom above the lowest, with another gap and another ranking of the magnetic orders.", "The moments on neptunium are the spins alone, without the orbital moment, which opposes the spin and is usually as large or larger. The real moments on neptunium, and their order, may be quite different, or they may vanish.", "r²SCAN puts the filled 5f levels of neptunium too high and the empty ones too low, so the real gap may be much wider than r²SCAN's.", "The ground state's two gaps alone don't show whether spin–orbit coupling has inverted the bands.", "With spin–orbit coupling a gap in r²SCAN is usually too narrow, unless the bands are inverted, so it needn't be nearer the real one than the gap without."], "caution": "Some of these results are doubtful; see the notes after them.", "structure": {"cell": {"a": 8.051, "c": 19.862}, "sites": [["Na", "9d", 0.5, 0, 0.5], ["Np", "9e", 0.5, 0, 0], ["Hf", "3a", 0, 0, 0], ["S", "6c", 0, 0, 0.2556], ["S", "18h", 0.1533, 0.8467, 0.0727]], "relaxed_in": "r²SCAN", "starting_structure": "a calculated one from the Alexandria database"}, "values": {"magnetic_order": "ferromagnetic", "kind_of_order_is_decided_in_this_method": false, "net_moment_μB_per_formula_unit": 12.0, "magnetisation_T": 0.38, "site_moments_μB": {"Np": 3.63, "Hf": 0.05, "S1": -0.05}, "with_spin_orbit": {"sizes_of_spin_moments_μB": {"Np": 3.48}, "net_spin_moment_μB_per_formula_unit": 11.63}, "without_it_on_the_same_k_points": {"sizes_of_spin_moments_μB": {"Np": 3.63}, "net_spin_moment_μB_per_formula_unit": 12.0}, "list_of_orders": null}, "ground_state": {"method": "r²SCAN", "program": "dft", "energy_above_hull_meV_per_atom": 16}, "notes_on_the_results": {"notes": ["The magnetic order is undecided, since the lowest states are too close to rank with confidence. One of them has opposed spins and no net moment, and the values are for another.", "This is the lowest state found from six collinear starts. With the full k-points, and relaxed only where that promised a gain, the best other state lies within 0.1 meV per Np of it. The gap depends on the order: in r²SCAN and on the same k-points, another state, with opposed spins and no net moment, has a gap that is 0.09 eV wider.", "The runs that ranked the magnetic orders may have filled the f orbitals differently, so the energies of the first, rougher runs aren't listed.", "A run with spin–orbit coupling can settle in several states, so it was started both afresh and from the saved density of a run without the coupling. The start from the density gives the values with the coupling, since it ended 156 meV per Np atom below the fresh start, which had no gap, or one under 0.05 eV. These starts can't rule out a still lower state. Each run that read the density was on the DFT code, and its time includes a repeat of the run that saved it."]}}